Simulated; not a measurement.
{"formula": "K4BaV6O18", "space_group": "R3c", "property": "Bader charges", "method": {"name": "r²SCAN, with Bader's analysis of the density", "program": "our DFT code", "known_error": "In our tests on over 100 crystals, our DFT code's and VASP's mean charges of an element differed by 0.01 e in the median, and by about 0.3 e at most, in perchlorates, where our DFT code's match a calculation with all the electrons."}, "notes": ["Sites are numbered by element in the order of the structure's list, and are given only where an element's atoms differ by 0.05 e or more.", "A Bader charge is not an oxidation state: in a salt it's usually smaller, and in an alloy it also counts how the atoms share the space.", "Our own script averages the atoms' charges, and gives any maximum of the density on a bond between two like atoms of a non-metal or metalloid to those atoms.", "The remaining notes are on the crystal's structure and ground state.", "In a chromate or an alkali metal's vanadate, the gap in r²SCAN can be too wide, as four were by 15 to 23% in our tests."], "structure": {"cell": {"a": 13.559, "c": 18.81}, "sites": [["K", "6a", 0, 0, 0], ["K", "18b", -0.0037, 0.4191, 0.0009], ["Ba", "6a", 0, 0, 0.2604], ["V", "18b", 0.0613, 0.2398, 0.1454], ["V", "18b", 0.1389, 0.4109, 0.5196], ["O", "18b", -0.004, 0.343, 0.4881], ["O", "18b", 0.0167, 0.4896, 0.2519], ["O", "18b", 0.0272, 0.1545, 0.8833], ["O", "18b", 0.1061, 0.5494, 0.3869], ["O", "18b", 0.1445, 0.0324, 0.1181], ["O", "18b", 0.1999, 0.4254, 0.9541]], "relaxed_in": "r²SCAN", "starting_structure": "a calculated one from the Materials Project"}, "values": {"mean_charges_e": {"K": 0.89, "Ba": 1.68, "V": 2.25, "O": -1.04}, "charges_of_unlike_sites_e": {"O1": -1.13, "O2": -1.14, "O3": -1.0, "O4": -1.01, "O5": -0.97, "O6": -1.0}, "mean_basin_volumes_Å3": {"K": 20.4, "Ba": 23.4, "V": 7.7, "O": 18.1}}, "ground_state": {"method": "r²SCAN", "program": "our DFT code", "energy_above_hull_meV_per_atom": 4, "magnetic_order": "none"}, "notes_on_the_results": {"notes": ["The basins leave out 4% of the cell, where the density is under 0.001 electrons per bohr³."]}, "run_times": {"this_property": ["Our DFT code, r²SCAN single point with Bader charges (58 atoms, 50 k-points): 56 s on 16 vCPUs (Intel Xeon)."]}}